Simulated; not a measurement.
{"formula": "RbTl2MoBr8", "space_group": "P2/m", "property": "magnetic ground state among collinear orders", "method": {"name": "r²SCAN+U+rVV10 (U = 2.7 eV on Mo)", "program": "dft", "known_error": "On oxides and halides with a U in our tests, it told rightly whether a magnet has a net moment or is an antiferromagnet in 158 of 184, missed measured ordered moments by 0.3 μB on average, and gave an order to 10 of 11 that really have none. Its competing phases and elements may have used any of our builds. Put on one zero, their energies agreed within 0.13 meV per atom in nine of ten, but about one magnetic run in fifty ended in another state."}, "notes": ["The moments are spins alone, and a site's is that within a sphere whose radius is about 0.4 of its atom's shortest bond. That holds only a third to three quarters of a 4d or 5d ion's spin.", "A label such as Br2 counts that element's sites, in the structure's order.", "The values with spin–orbit coupling rest on a further run, with no atom moved and the spins started along c. All the others leave it out."], "caution": "Some of these results are doubtful; see the notes after them.", "values": {"magnetic_order": "antiferromagnetic", "kind_of_order_is_decided_in_this_method": false, "net_moment_μB_per_formula_unit": 0.0, "site_moments_μB": {"Tl": [0.18, -0.18], "Mo": [2.15, -2.15], "Br2": [0.11, -0.11], "Br3": [0.08, -0.08]}, "with_spin_orbit": {"sizes_of_spin_moments_μB": {"Tl": 0.18, "Mo": 2.15}}, "without_it_on_the_same_k_points": {"sizes_of_spin_moments_μB": {"Tl": 0.18, "Mo": 2.15}}, "list_of_orders": [{"order": "the ground state's order (spins opposed in none of the Mo–Mo pairs at 6.38 Å, none at 7.16 Å and all at 9.21 Å)", "energy_meV_per_magnetic_atom": -23}, {"order": "spins opposed in all of the Mo–Mo pairs at 6.38 Å, none at 7.16 Å and all at 9.21 Å", "energy_meV_per_magnetic_atom": -22}, {"order": "spins opposed in all of the Mo–Mo pairs at 6.38 Å, none at 7.16 Å and none at 9.21 Å", "energy_meV_per_magnetic_atom": -7.2}, {"order": "parallel spins", "energy_meV_per_magnetic_atom": 0}]}, "structure": {"cell": {"a": 6.363, "b": 9.264, "c": 7.188, "beta": 111.86}, "sites": [["Rb", "1a", 0, 0, 0], ["Tl", "2k", 0, 0.2481, 0.5], ["Mo", "1b", 0, 0.5, 0], ["Br", "2m", 0.2966, 0, 0.6901], ["Br", "2n", 0.2437, 0.5, 0.7814], ["Br", "4o", 0.2584, 0.3032, 0.2341]], "relaxed_in": "r²SCAN+U+rVV10 (U = 2.7 eV on Mo)", "starting_structure": "a calculated one from the Alexandria database"}, "ground_state": {"method": "r²SCAN+U+rVV10", "program": "dft", "energy_above_hull_meV_per_atom": 72}, "notes_on_the_results": {"notes": ["Its opposed spins lie so far apart that its lead over parallel ones probably comes from another filling of the orbitals, and not from their coupling, so the kind of order isn't decided.", "By their coarse meshes of k-points, the list's energies can be several meV off.", "Spins are parallel out to 7.62 Å, and opposed in all of the Mo–Mo pairs at 9.26 Å and in 2/3 at 11.24 Å. The spins form alternating (010) layers, 9.3 Å apart. With its spins parallel, the net moment is 1.24 μB per formula unit, which counts the spin outside the spheres too.", "This is the lowest state found from 13 collinear starts. The list's distances and energies, per Mo, are from rougher runs with fewer k-points, on the structure relaxed from parallel spins. With the two compared states relaxed and with the full k-points, this state lies 29 meV per Mo below parallel spins. The list leaves out further states, from +119 up.", "The electrons with a U may settle in several states, and this is the lowest that a search found in this cell.", "The gap in r²SCAN+U+rVV10 may be too narrow, but a U on Mo or W can also open a gap in a crystal that is really a metal."]}}